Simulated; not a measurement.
{"formula": "La2Hf2O5S2", "space_group": "I4/mmm", "property": "relaxed structure and formation energy", "method": {"name": "r²SCAN", "program": "dft", "known_error": "On oxides and halides in our tests, it missed measured formation enthalpies by 0.07 eV per atom and volumes by 1% on average. Its competing phases and elements may have used one too. Put on one zero, their energies agreed within 0.13 meV per atom in nine of ten, but about one magnetic run in fifty ended in another state."}, "notes": ["A learned potential took the relaxation's first steps, and DFT finished it. No distortion of lower symmetry was looked for, except any that an order of spins or orbitals brings, so the crystal may be unstable against one.", "The values with spin–orbit coupling rest on a further run, with no atom moved. All the others leave it out.", "The hull is built from a list of measured and predicted phases of these elements, in the same method. Most of those were relaxed by a learned potential and then loosely by DFT, which in a few left the potential's cell as it was.", "In our tests the cohesive energies of 22 transition metals missed by 0.4 eV per atom on average, and a compound carries its elements' errors in proportion.", "A label such as O1 counts that element's sites, in the structure's order.", "Our list of phases has no other structure of this formula, so none was compared.", "The gap in r²SCAN is typically 20 to 30% too narrow, by our tests."], "values": {"formation_energy_eV_per_atom": -3.447, "energy_above_hull_meV_per_atom": 0, "cohesive_energy_eV_per_atom": 7.15, "band_gap_eV": 2.66, "gap_is_direct": true, "least_direct_gap_eV": 2.66, "density_g_per_cm3": 6.62, "volume_Å3_per_atom": 17.77, "magnetic_order": "none", "formation_energy_with_spin_orbit_eV_per_atom": -3.445, "band_gap_with_spin_orbit_eV": 2.6, "least_direct_gap_with_spin_orbit_eV": 2.6, "dimensions_of_bonding": 3, "is_polar": false, "nearest_neighbours_Å": {"Hf–O": 1.93, "La–O": 2.6, "La–S": 2.96}, "neighbours": {"La": "4 O at 2.60 Å and 5 S (4 at 2.96 and 1 at 3.04 Å)", "Hf": "5 O (1 at 1.93 and 4 at 2.08 Å) and 1 S at 2.98 Å [HfO₅S octahedron, uneven bonds, angles 75 to 105°]", "O1": "2 Hf at 1.93 Å (180° apart)", "O2": "2 Hf at 2.08 Å (151° apart) and 2 La at 2.60 Å", "S": "5 La (4 at 2.96 and 1 at 3.04 Å) and 1 Hf at 2.98 Å"}, "shortest_distances_of_other_pairs_Å": {"La–Hf": 3.58, "Hf–Hf": 3.87}, "lowest_mixture_of_other_formulas": [{"formula": "HfO2", "space_group": "P2_1/c", "share_of_atoms": 0.545, "formation_energy_eV_per_atom": -3.802, "structure_is_from": "the Materials Project"}, {"formula": "La2OS2", "space_group": "P2_1/c", "share_of_atoms": 0.455, "formation_energy_eV_per_atom": -2.997, "structure_is_from": "the Materials Project"}], "energy_above_that_mixture_meV_per_atom": -11}, "structure": {"cell": {"a": 4.028, "c": 24.096}, "sites": [["La", "4e", 0, 0, 0.33], ["Hf", "4e", 0, 0, 0.0803], ["O", "2a", 0, 0, 0], ["O", "8g", 0, 0.5, 0.1019], ["S", "4e", 0, 0, 0.204]], "relaxed_in": "r²SCAN", "before_relaxation": {"source": "a calculated one, made by putting other elements into a structure from the Materials Project or the Crystallography Open Database and relaxing it with the learned potential PET-OMat", "space_group": "I4/mmm", "cell": {"a": 4.029, "c": 24.222}, "sites": [["La", "4e", 0, 0, 0.3297], ["Hf", "4e", 0, 0, 0.0802], ["O", "2a", 0, 0, 0], ["O", "8g", 0, 0.5, 0.102], ["S", "4e", 0, 0, 0.2041]]}}, "notes_on_the_results": {"notes": ["Through its 4 O and 5 S, La shares faces with 4 La and 4 Hf, edges with 4 La, and corners with 4 La and 1 Hf. Through its 5 O and 1 S, Hf shares faces with 4 La, and corners with 1 La and 5 Hf (Hf–O–Hf 151 to 180°).", "The formation energy is relative to double hcp La, hcp Hf, O₂ molecules and orthorhombic S₈.", "The relaxed crystal is itself among the listed phases, one from Alexandria.", "No moments survive from a start with parallel spins.", "The band gap is direct, at the zone-boundary point k = (0, 0, 1). The valence bands are as high at Γ, to within 0.01 eV. Here k is in the reciprocal axes of the conventional cell."]}, "run_times": {"relaxation_and_ground_state": ["The learned potential PET-MAD, first guess at the structure, which DFT may not use (11 atoms): 14 s on 4 vCPUs (AMD EPYC).", "r²SCAN single point, 3 runs (11 atoms): from 8 s (49 k-points) to 12 s (49 k-points, spin-polarised) on 4 vCPUs (AMD EPYC), summing to 31 s.", "r²SCAN relaxation (11 atoms, 49 k-points, 5 steps): 9 s on 4 vCPUs (AMD EPYC).", "r²SCAN single point with band energies, 6 runs (11 atoms, 49 k-points): from 6 s (bands at 12 k-points) to 10 s (bands at 45 k-points) on 4 vCPUs (AMD EPYC), summing to 41 s.", "r²SCAN+SOC single point with band energies (11 atoms, 49 k-points, bands at 7 k-points): 17 s on 4 vCPUs (AMD EPYC).", "Together these used 7.5 vCPU-minutes."]}}